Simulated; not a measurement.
{"formula": "AlSb", "space_group": "P4_2/mnm", "property": "spin–orbit splittings at the band edges", "method": {"name": "r²SCAN with spin–orbit coupling", "program": "dft", "known_error": "In our tests on 11 semiconductors with no atom heavier than tellurium, r²SCAN's split-off energies were typically 5% under the measured ones (in Carrier and Wei, arXiv:cond-mat/0403409), while its gaps are usually too narrow, and its spin splittings have had only one test against measurement (Sakano et al., arXiv:1205.3005)."}, "notes": ["The bands, and so the gap, were made self-consistent with spin–orbit coupling, with no atom moved.", "The crystal has an inversion, which with time reversal keeps every level twofold, so no band's spins are split.", "The remaining notes are on the crystal's structure and ground state.", "Without spin–orbit coupling, a narrow gap in r²SCAN+rVV10 of a compound of Sb, Te, Hg or Tl can be too wide as well as too narrow.", "With spin–orbit coupling a gap in r²SCAN+rVV10 is usually too narrow, so it needn't be nearer the real one than the gap without."], "structure": {"cell": {"a": 7.489, "c": 4.374}, "sites": [["Al", "4f", 0.1721, 0.1721, 0], ["Sb", "4g", 0.1864, 0.8136, 0]], "relaxed_in": "r²SCAN+rVV10", "starting_structure": "a calculated one from the Alexandria database"}, "values": {"r²SCAN_gap_without_the_coupling_eV": 1.1, "r²SCAN_gap_with_the_coupling_eV": 0.91, "valence_top_at": "Γ", "conduction_bottom_at": "A", "valence_spin_splitting_meV": 0, "valence_spin_splitting_coefficient_α_eV_Å": 0, "conduction_spin_splitting_meV": 0, "conduction_spin_splitting_coefficient_α_eV_Å": 0}, "measured": ["Measured on AlSb (phase not stated): band gap 1.6 eV (indirect, conduction minimum near X).", "Measured on AlSb (phase not stated): band gap 1.6 eV (indirect, approximate absorption edge, optical absorption).", "Measured on AlSb (cubic, F-43m): band gap 1.62 eV (298 K)."], "ground_state": {"method": "r²SCAN+rVV10", "program": "dft", "energy_above_hull_meV_per_atom": 84, "magnetic_order": "none"}, "notes_on_the_results": {"notes": ["Without the coupling, neither edge is a threefold level that lies clear of the other bands, so no split-off energy is given.", "The remaining notes are on the crystal's structure and ground state.", "The crystal lies 84 meV per atom above another structure of this formula, a measured one (COD 9008832) in space group F-43m."]}, "run_times": {"this_property": ["r²SCAN single point, 2 runs (8 atoms): 6 s (54 k-points) and 7 s (160 k-points) on 4 vCPUs (AMD EPYC).", "r²SCAN single point with band energies, 3 runs (8 atoms, 54 k-points): from 5 s (bands at 6 k-points) to 8 s (bands at 46 k-points) on 4 vCPUs (AMD EPYC), summing to 18 s.", "r²SCAN+SOC single point with band energies (8 atoms, 54 k-points, with a search for the band edges over many further k-points): 11 s on 16 vCPUs (AMD EPYC).", "Together these used 5.0 vCPU-minutes."]}}